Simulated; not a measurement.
{"material": "amorphous SiO₂/largely crystalline HfO₂ with an oxide layer of 75% B and 25% La", "family": "dipole layers between amorphous silica and largely crystalline hafnia", "design": {"dopant": "B", "codopant": "La", "share": 25}, "added_cations_1e14_per_cm2": {"B": 5.44, "La": 1.81}, "method": "Learned potentials made this structure. NEP89 quenched the two films, and PET-MAD relaxed them, and then, with every mass set to 25 u, melted the middle of the stack at 5000 K, held it at 3200 K for 4.5 ps, cooled it to 1400 K in 9 ps and then to 100 K, and relaxed it. r²SCAN at 500 eV (PAW, Γ point, dipole correction) then relaxed it for up to 12 steps, towards 0.12 eV/Å. Atoms tagged 0 stayed where the potentials put them, and those tagged 2 moved as one body. The undoped stacks' and crystalline oxides' values were calculated beforehand in the DFT code, with the same PAW files. A threshold shift is the vacuum step of a blank, which is the same stack with a layer of HfO₂, less this stack's.", "check_against_measurements": "This method missed its check: for six elements, differences between mean shifts were 0.32 V off, where 0.25 was allowed and predicting no change gives 0.44. That supports a large change's direction, and not its size. The other quantities are unchecked.", "limits": "There is no silicon channel, gate metal or fixed charge, and the layer was put at the interface by hand. The potentials have no explicit long-range electrostatics. PET-MAD's energies favour large dipoles more than r²SCAN's do, so it probably exaggerates differences between layers. The slab's free faces can set its gap. The melt's height is fixed by an assumed volume for each oxide, which the added thickness mostly repeats.", "note": "This is one small glass. Its step scatters from glass to glass by 0.6 to 1.2 V, depending on the layer, so only the mean of many is a prediction. A state's shares are as the DFT code divides it among the atoms, and another division would give other shares.", "zero_of_the_shifts": "The blank only adds HfO₂ to HfO₂, which should shift nothing, yet its vacuum step lies 0.26 ± 0.05 V from that of the stack with no layer, for an unknown cause. So the zero of these shifts is unsure by about that much, and those from the blank were mostly more negative than the measured ones.", "threshold_shift_of_all_cells_V": {"mean": -0.348, "standard_error": 0.078, "cells": 126, "mean_from_the_stack_with_no_layer": -0.085}, "r2SCAN": {"vacuum_step_hafnia_less_silica_eV": 0.975, "slab_gap_eV": 1.643, "highest_filled_state_shares": {"O": 0.95, "Si": 0.0, "Hf": 0.05, "La": 0.0, "B": 0.0}, "lowest_empty_state_shares": {"O": 0.5, "Si": 0.5, "Hf": 0.0, "La": 0.0, "B": 0.0}, "threshold_shift_V": -2.251, "largest_force_left_eV_per_angstrom": 0.093, "dopants": {"B": {"effective_coordination_number": 3.07, "oxygen_bond_angstrom": 1.385, "share_of_its_oxygens_on_Si": 0.17, "share_of_its_oxygens_on_Hf": 0.78}, "La": {"effective_coordination_number": 5.37, "oxygen_bond_angstrom": 2.413, "share_of_its_oxygens_on_Si": 0.45, "share_of_its_oxygens_on_Hf": 0.64}}, "Si_O_Si_bridges": 42, "oxygens_on_one_Si": 11, "O_O_bonds": 0}, "structure_from_the_learned_potentials": {"cell_angstrom": [10.5, 10.5, 29.0], "elements": "O O O O O O Si O Si Si Si O O O O O Si Si Si O O O O O O Si Si Si O O O Si O O O O Si O O O O Si O O O O Si Si O O Si Si O O Si O O O O O Si Si Si Si O O O Si O O O Si O O Hf O O Hf Hf Hf O O O Hf O O O O Hf O O O Hf O O Hf O O O O Hf O Hf O O Hf O O O O O O Hf Hf Hf O Hf Hf O O O Hf Hf O Hf O O O Hf O Hf O O O O O O O O Hf Hf O O Hf O La B B O O O B B O O O O La O B O O B O", "tags": "01000110010010111010110110011101111010000110111101110000110000011010101022221112112112212212212122211122122221112211111112221112121121212122221111111111111111111111", "positions_angstrom": [[2.609, 7.785, 8.375], [7.422, 4.661, 11.391], [5.663, 5.964, 8.592], [4.306, 8.141, 6.426], [8.296, 1.01, 6.263], [8.006, 7.074, 12.516], [9.225, 2.278, 11.06], [8.242, 5.737, 7.586], [5.286, 4.387, 8.525], [1.633, 5.564, 11.217], [10.488, 8.053, 6.54], [6.395, 3.799, 7.516], [1.181, 2.265, 13.091], [2.153, 3.563, 5.806], [5.462, 3.602, 9.932], [1.137, 9.574, 9.749], [0.209, 3.521, 13.128], [8.825, 5.439, 6.1], [1.243, 8.004, 9.265], [3.838, 4.085, 7.863], [4.948, 0.813, 10.638], [3.034, 6.012, 11.828], [0.274, 1.742, 6.096], [7.69, 2.208, 10.517], [10.041, 7.639, 13.996], [6.728, 1.001, 6.593], [0.624, 3.317, 6.341], [3.887, 1.381, 15.016], [7.578, 6.869, 9.954], [9.914, 0.81, 10.866], [6.477, 1.127, 8.221], [5.457, 0.436, 9.22], [10.435, 3.785, 14.73], [5.774, 10.157, 12.779], [5.953, 2.516, 12.301], [6.797, 8.0, 7.61], [0.94, 3.292, 9.402], [1.538, 8.068, 6.022], [9.853, 0.628, 8.291], [2.889, 5.972, 6.351], [6.051, 10.086, 6.169], [4.244, 6.66, 12.686], [1.46, 1.726, 9.444], [4.785, 4.361, 5.446], [3.959, 1.335, 13.338], [1.898, 4.382, 10.106], [5.172, 1.104, 12.338], [0.368, 0.497, 9.583], [9.567, 6.902, 5.802], [0.666, 4.91, 12.359], [8.458, 7.205, 14.089], [7.142, 6.275, 11.434], [9.976, 4.324, 5.771], [4.895, 9.647, 8.491], [7.15, 6.618, 8.404], [6.222, 2.207, 5.609], [4.239, 8.315, 12.496], [1.065, 6.912, 10.446], [7.487, 4.775, 5.337], [0.604, 3.731, 7.895], [3.409, 4.463, 6.329], [5.507, 8.925, 7.172], [6.265, 3.812, 5.895], [6.622, 3.318, 11.051], [5.577, 6.318, 11.796], [0.049, 7.833, 8.192], [10.0, 3.331, 10.117], [2.859, 7.511, 6.791], [9.271, 2.919, 12.538], [9.984, 9.557, 6.191], [10.407, 9.29, 15.708], [9.77, 0.587, 6.684], [8.936, 3.74, 21.649], [1.943, 8.991, 21.656], [7.187, 10.404, 22.134], [3.687, 1.345, 23.663], [0.055, 2.33, 19.323], [3.15, 8.667, 16.192], [6.457, 2.293, 17.425], [5.438, 2.492, 23.237], [0.666, 7.612, 19.477], [9.005, 6.396, 18.955], [3.692, 9.036, 23.614], [9.266, 0.851, 18.808], [5.276, 1.118, 18.699], [1.94, 6.269, 21.846], [7.189, 6.595, 23.658], [2.907, 0.127, 15.383], [7.188, 5.154, 22.132], [1.939, 3.741, 21.651], [6.784, 7.803, 19.465], [5.442, 3.738, 21.65], [3.688, 10.404, 22.137], [6.988, 5.105, 20.048], [8.938, 8.988, 21.652], [8.84, 4.276, 15.871], [0.19, 6.595, 23.66], [5.437, 1.017, 21.848], [7.189, 1.346, 23.658], [9.814, 4.506, 17.527], [1.694, 3.438, 19.552], [8.234, 0.354, 14.956], [8.938, 2.492, 23.234], [3.69, 3.786, 23.608], [4.037, 7.994, 19.476], [1.941, 7.74, 23.238], [1.939, 1.018, 21.848], [0.188, 1.346, 23.661], [3.69, 6.593, 23.659], [5.278, 5.967, 17.567], [5.299, 9.154, 17.203], [3.701, 5.144, 20.055], [0.189, 10.405, 22.137], [3.689, 5.154, 22.132], [8.817, 8.221, 19.633], [1.775, 8.246, 14.705], [5.217, 6.289, 19.572], [2.039, 8.99, 19.502], [0.232, 4.918, 20.007], [3.74, 10.467, 19.956], [5.372, 1.202, 15.673], [5.439, 7.741, 23.234], [1.939, 2.491, 23.236], [0.188, 9.037, 23.612], [5.601, 9.432, 19.172], [2.403, 6.956, 17.02], [7.909, 2.458, 18.893], [8.938, 1.016, 21.846], [0.584, 6.128, 18.123], [5.437, 8.989, 21.649], [6.575, 9.813, 15.621], [7.56, 10.189, 19.841], [5.439, 6.266, 21.844], [0.152, 10.166, 19.957], [7.186, 9.037, 23.609], [4.848, 9.054, 14.665], [7.189, 3.788, 23.61], [2.223, 9.599, 17.669], [0.186, 3.788, 23.607], [0.188, 5.156, 22.133], [8.939, 7.741, 23.237], [8.94, 6.268, 21.846], [7.461, 0.495, 17.177], [8.742, 4.35, 19.353], [7.221, 4.482, 17.415], [3.213, 4.951, 15.968], [4.909, 9.148, 13.318], [4.038, 1.184, 19.29], [7.527, 8.222, 14.924], [1.877, 4.51, 17.904], [5.114, 3.75, 16.857], [5.899, 4.816, 17.26], [9.924, 8.574, 16.798], [10.14, 7.239, 16.72], [9.303, 9.183, 17.877], [2.962, 2.636, 15.414], [4.193, 6.15, 14.193], [0.849, 1.192, 15.096], [8.261, 5.737, 14.742], [0.439, 8.306, 14.787], [7.864, 2.515, 15.898], [3.196, 2.188, 19.229], [8.418, 1.117, 16.092], [9.694, 1.256, 16.814]]}, "structure_after_r2SCAN": {"cell_angstrom": [10.5, 10.5, 29.0], "elements": "O O O O O O Si O Si Si Si O O O O O Si Si Si O O O O O O Si Si Si O O O Si O O O O Si O O O O Si O O O O Si Si O O Si Si O O Si O O O O O Si Si Si Si O O O Si O O O Si O O Hf O O Hf Hf Hf O O O Hf O O O O Hf O O O Hf O O Hf O O O O Hf O Hf O O Hf O O O O O O Hf Hf Hf O Hf Hf O O O Hf Hf O Hf O O O Hf O Hf O O O O O O O O Hf Hf O O Hf O La B B O O O B B O O O O La O B O O B O", "tags": "01000110010010111010110110011101111010000110111101110000110000011010101022221112112112212212212122211122122221112211111112221112121121212122221111111111111111111111", "positions_angstrom": [[2.609, 7.785, 8.375], [7.48, 4.782, 11.357], [5.663, 5.964, 8.592], [4.306, 8.141, 6.426], [8.296, 1.01, 6.263], [8.081, 7.284, 12.389], [9.272, 2.357, 11.065], [8.242, 5.737, 7.586], [5.286, 4.387, 8.525], [1.706, 5.64, 11.16], [10.488, 8.053, 6.54], [6.395, 3.799, 7.516], [1.219, 2.363, 12.896], [2.153, 3.563, 5.806], [5.495, 3.654, 9.942], [1.143, 9.615, 9.714], [0.273, 3.624, 13.042], [8.825, 5.439, 6.1], [1.243, 8.046, 9.257], [3.838, 4.085, 7.863], [4.989, 0.89, 10.605], [3.116, 6.142, 11.698], [0.274, 1.742, 6.096], [7.764, 2.334, 10.449], [10.174, 7.888, 13.789], [6.728, 1.001, 6.593], [0.624, 3.317, 6.341], [3.972, 1.58, 14.833], [7.632, 6.944, 9.898], [9.929, 0.875, 10.857], [6.477, 1.127, 8.221], [5.47, 0.427, 9.22], [10.582, 3.899, 14.638], [5.909, 10.291, 12.724], [6.082, 2.604, 12.281], [6.797, 8.0, 7.61], [1.0, 3.332, 9.403], [1.538, 8.068, 6.022], [9.853, 0.628, 8.291], [2.889, 5.972, 6.351], [6.051, 10.086, 6.169], [4.308, 6.828, 12.561], [1.485, 1.756, 9.41], [4.785, 4.361, 5.446], [3.981, 1.467, 13.154], [1.97, 4.447, 10.048], [5.269, 1.217, 12.282], [0.38, 0.543, 9.584], [9.567, 6.902, 5.802], [0.731, 5.016, 12.29], [8.606, 7.435, 13.944], [7.212, 6.397, 11.396], [9.976, 4.324, 5.771], [4.895, 9.647, 8.491], [7.15, 6.618, 8.404], [6.222, 2.207, 5.609], [4.328, 8.481, 12.343], [1.065, 6.96, 10.422], [7.487, 4.775, 5.337], [0.604, 3.731, 7.895], [3.409, 4.463, 6.329], [5.507, 8.925, 7.172], [6.265, 3.812, 5.895], [6.702, 3.424, 11.032], [5.641, 6.449, 11.694], [0.049, 7.833, 8.192], [10.082, 3.398, 10.136], [2.859, 7.511, 6.791], [9.292, 3.042, 12.521], [9.984, 9.557, 6.191], [10.536, 9.536, 15.499], [9.77, 0.587, 6.684], [9.068, 4.115, 21.405], [2.075, 9.366, 21.412], [7.318, 10.78, 21.891], [3.818, 1.72, 23.419], [0.083, 2.694, 19.158], [3.29, 8.899, 16.068], [6.561, 2.575, 17.215], [5.57, 2.867, 22.993], [0.729, 7.946, 19.273], [9.112, 6.688, 18.73], [3.823, 9.411, 23.37], [9.34, 1.144, 18.636], [5.348, 1.42, 18.441], [2.071, 6.644, 21.603], [7.321, 6.971, 23.415], [3.03, 0.32, 15.223], [7.32, 5.53, 21.889], [2.07, 4.116, 21.408], [6.915, 8.142, 19.268], [5.573, 4.113, 21.406], [3.819, 10.779, 21.894], [7.114, 5.433, 19.804], [9.07, 9.364, 21.409], [8.954, 4.491, 15.71], [0.321, 6.97, 23.417], [5.568, 1.392, 21.605], [7.32, 1.721, 23.415], [9.934, 4.79, 17.329], [1.769, 3.714, 19.358], [8.348, 0.572, 14.779], [9.069, 2.868, 22.99], [3.821, 4.162, 23.364], [4.167, 8.316, 19.266], [2.072, 8.115, 22.995], [2.07, 1.394, 21.604], [0.319, 1.722, 23.417], [3.822, 6.969, 23.415], [5.392, 6.246, 17.318], [5.411, 9.435, 17.03], [3.846, 5.491, 19.811], [0.32, 10.781, 21.893], [3.82, 5.53, 21.889], [8.96, 8.5, 19.426], [1.913, 8.426, 14.565], [5.374, 6.601, 19.328], [2.18, 9.248, 19.292], [0.369, 5.263, 19.781], [3.83, 10.794, 19.724], [5.483, 1.415, 15.405], [5.571, 8.116, 22.991], [2.07, 2.867, 22.993], [0.319, 9.412, 23.368], [5.719, 9.761, 19.0], [2.502, 7.231, 16.929], [7.996, 2.783, 18.654], [9.07, 1.391, 21.602], [0.689, 6.426, 17.935], [5.568, 9.364, 21.406], [6.688, 10.044, 15.439], [7.676, 10.557, 19.623], [5.571, 6.642, 21.6], [0.269, 10.512, 19.713], [7.317, 9.413, 23.365], [4.949, 9.162, 14.54], [7.32, 4.164, 23.367], [2.33, 9.899, 17.473], [0.317, 4.163, 23.364], [0.32, 5.531, 21.89], [9.071, 8.116, 22.994], [9.071, 6.643, 21.603], [7.546, 0.77, 16.976], [8.875, 4.644, 19.158], [7.338, 4.785, 17.145], [3.285, 5.158, 15.837], [5.009, 9.27, 13.207], [4.095, 1.474, 18.997], [7.671, 8.433, 14.786], [1.95, 4.771, 17.706], [5.252, 4.029, 16.564], [6.02, 5.107, 16.984], [10.02, 8.837, 16.589], [10.252, 7.505, 16.5], [9.386, 9.448, 17.651], [3.066, 2.846, 15.217], [4.264, 6.345, 14.064], [0.948, 1.36, 14.994], [8.461, 5.939, 14.534], [0.58, 8.519, 14.615], [7.952, 2.746, 15.672], [3.219, 2.447, 18.876], [8.503, 1.365, 15.904], [9.777, 1.525, 16.632]]}, "run_times": ["melt and quench of 2 cells with the learned potential PET-MAD, 64 runs (164 atoms): 2,804 to 8,060 s each on 4 vCPUs (AMD EPYC, Intel Xeon).", "r²SCAN relaxation, 128 runs (164 atoms): 140 to 1,223 s each on 16 vCPUs (AMD EPYC, Intel Xeon).", "HSE06 single point, 4 runs (164 atoms): 433 to 554 s each on 16 vCPUs (AMD EPYC)."]}